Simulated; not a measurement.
{"formula": "Ca2OTe", "space_group": "P4/nmm", "property": "relaxed structure and formation energy", "method": {"name": "r²SCAN", "program": "dft", "known_error": "On compounds other than oxides and halides in our tests, it missed measured formation enthalpies by 0.06 eV per atom and volumes by 1.6% on average. Its competing phases and elements may have used any of our builds. Put on one zero, their energies agreed within 0.13 meV per atom in nine of ten, but about one magnetic run in fifty ended in another state."}, "notes": ["A learned potential took the relaxation's first steps, and DFT finished it. No distortion of lower symmetry was looked for, except any that an order of spins or orbitals brings, so the crystal may be unstable against one.", "The values with spin–orbit coupling rest on a further run, with no atom moved. All the others leave it out.", "The hull is built from a list of measured and predicted phases of these elements, in the same method. Most of those were relaxed by a learned potential and then loosely by DFT, which in a few left the potential's cell as it was.", "A label such as Ca1 counts that element's sites, in the structure's order.", "The formation energy is relative to fcc Ca, O₂ molecules and trigonal Te.", "Our list of phases has no other structure of this formula, so none was compared.", "The gap in r²SCAN is typically 20 to 30% too narrow, by our tests.", "With spin–orbit coupling a gap in r²SCAN is usually too narrow, so it needn't be nearer the real one than the gap without."], "structure": {"origin_choice": 2, "cell": {"a": 4.505, "c": 9.035}, "sites": [["Ca", "2a", 0.75, 0.25, 0], ["Ca", "2c", 0.25, 0.25, 0.3246], ["O", "2c", 0.25, 0.25, 0.0776], ["Te", "2c", 0.25, 0.25, 0.6859]], "relaxed_in": "r²SCAN", "before_relaxation": {"source": "a guess, made by putting other elements into another crystal's structure, and relaxing or resizing it with learned potentials", "space_group": "P4/nmm", "origin_choice": 2, "cell": {"a": 4.504, "c": 9.055}, "sites": [["Ca", "2a", 0.75, 0.25, 0], ["Ca", "2c", 0.25, 0.25, 0.3228], ["O", "2c", 0.25, 0.25, 0.0757], ["Te", "2c", 0.25, 0.25, 0.6855]]}}, "values": {"formation_energy_eV_per_atom": -2.545, "energy_above_hull_meV_per_atom": 26, "cohesive_energy_eV_per_atom": 4.86, "band_gap_eV": 2.29, "gap_is_direct": true, "least_direct_gap_eV": 2.29, "density_g_per_cm3": 4.05, "volume_Å3_per_atom": 22.92, "magnetic_order": "none", "formation_energy_with_spin_orbit_eV_per_atom": -2.541, "band_gap_with_spin_orbit_eV": 2.11, "least_direct_gap_with_spin_orbit_eV": 2.11, "dimensions_of_bonding": 3, "is_polar": false, "nearest_neighbours_Å": {"Ca–O": 2.23, "Ca–Te": 3.19}, "neighbours": {"Ca1": "4 O at 2.36 Å, 4 Ca at 3.19 Å and 4 Te at 3.62 Å [CaO₄Te₄ triangular dodecahedron]", "Ca2": "1 O at 2.23 Å and 5 Te (4 at 3.19 and 1 at 3.26 Å) [CaOTe₅ octahedron]", "O": "5 Ca (1 at 2.23 and 4 at 2.36 Å)", "Te": "9 Ca (4 at 3.19, 1 at 3.26 and 4 at 3.62 Å)"}, "lowest_mixture_of_other_formulas": [{"formula": "CaO", "space_group": "Fm-3m", "share_of_atoms": 0.5, "formation_energy_eV_per_atom": -3.219, "structure_is_from": "the Materials Project"}, {"formula": "CaTe", "space_group": "Fm-3m", "share_of_atoms": 0.5, "formation_energy_eV_per_atom": -1.925, "structure_is_from": "the Materials Project"}], "energy_above_that_mixture_meV_per_atom": 26}, "notes_on_the_results": {"notes": ["Through its 4 O and 4 Te, Ca1 shares faces with 8 Ca, edges with 4 Ca, and corners with 12 Ca. Through its 1 O and 5 Te, Ca2 shares faces with 4 Ca, edges with 8 Ca, and corners with 16 Ca (Ca–Te–Ca 118 to 177°).", "The relaxed crystal is itself among the listed phases, one built by analogy with a form of Ba₂OTe.", "No moments survive from a start with parallel spins.", "The band gap is direct, at Γ."]}, "run_times": {"relaxation_and_ground_state": ["The learned potential PET-MAD, first guess at the structure, which DFT may not use (8 atoms): 15 s on 4 vCPUs (AMD EPYC).", "r²SCAN single point, 3 runs (8 atoms): from 6 s (36 k-points) to 11 s (192 k-points) on 4 vCPUs (AMD EPYC), summing to 24 s.", "r²SCAN relaxation (8 atoms, 75 k-points, 4 steps): 9 s on 4 vCPUs (AMD EPYC).", "r²SCAN single point with band energies, 3 runs (8 atoms, 75 k-points): from 7 s (bands at 3 k-points) to 17 s (bands at 58 k-points) on 4 vCPUs (AMD EPYC), summing to 33 s.", "r²SCAN+SOC single point with band energies (8 atoms, 36 k-points, bands at 11 k-points): 15 s on 4 vCPUs (AMD EPYC).", "r²SCAN+SOC single point with band energies (8 atoms, 36 k-points, with a search for the band edges over many further k-points): 7 s on 16 vCPUs (AMD EPYC).", "Together these used 8.3 vCPU-minutes."]}}